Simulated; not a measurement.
{"material": "amorphous SiO₂/largely crystalline HfO₂ with an oxide layer of 50% Ca and 50% Nb, at 3.6×10¹⁴ cations/cm²", "family": "thinner and thicker dipole layers between amorphous silica and largely crystalline hafnia", "design": {"dopant": "Ca", "codopant": "Nb", "share": 50, "cations": 4}, "added_cations_1e14_per_cm2": {"Ca": 1.81, "Nb": 1.81}, "method": "Learned potentials made this structure. NEP89 quenched the two films, and PET-MAD relaxed them, and then, with every mass set to 25 u, melted the middle of the stack at 5000 K, held it at 3200 K for 4.5 ps, cooled it to 1400 K in 9 ps and then to 100 K, and relaxed it. r²SCAN at 500 eV (PAW, Γ point, dipole correction) then relaxed it for up to 12 steps, towards 0.12 eV/Å. Atoms tagged 0 stayed where the potentials put them, and those tagged 2 moved as one body. The undoped stacks' and crystalline oxides' values were calculated beforehand in the DFT code, with the same PAW files. A threshold shift is the vacuum step of a blank, which is the same stack with a layer of HfO₂, less this stack's. The blank's layer has as many cations as this one. What HSE06 adds to the blank is taken from a blank with eight. No cell was tested for whether bonds still join the silica to the hafnia.", "check_against_measurements": "At this dose the method failed its check. With La, Al and Y, mean shifts from the blank were 0.165 V off, where predicting no shift gives 0.166, though the three came out in the measured order. From the stack with no layer, which wasn't the check's zero, they were 0.05 V off. The measured values were interpolated or scaled from other doses, and the other elements and quantities are unchecked at this one. No measured shift was compared for Ca. No measured shift was compared for Nb.", "limits": "There is no silicon channel, gate metal or fixed charge, and the layer was put at the interface by hand. The potentials have no explicit long-range electrostatics. PET-MAD's energies favour large dipoles more than r²SCAN's do, so it probably exaggerates differences between layers. The slab's free faces can set its gap. The melt's height is fixed by an assumed volume for each oxide, which the added thickness mostly repeats.", "note": "This is one small glass. Its step scatters from glass to glass by 0.6 to 1.2 V, depending on the layer, so only the mean of many is a prediction. A state's shares are as the DFT code divides it among the atoms, and another division would give other shares.", "zero_of_the_shifts": "The blank only adds HfO₂ to HfO₂, which should shift nothing, yet its vacuum step lies 0.21 ± 0.05 V from that of the stack with no layer, for an unknown cause. So the zero of these shifts is unsure by about that much, and those from the blank were mostly more negative than the measured ones.", "threshold_shift_of_all_cells_V": {"mean": -0.224, "standard_error": 0.067, "cells": 128, "mean_from_the_stack_with_no_layer": -0.011}, "r2SCAN": {"vacuum_step_hafnia_less_silica_eV": -1.121, "slab_gap_eV": 3.005, "highest_filled_state_shares": {"O": 0.94, "Si": 0.04, "Hf": 0.0, "Ca": 0.02, "Nb": 0.0}, "lowest_empty_state_shares": {"O": 0.34, "Si": 0.01, "Hf": 0.06, "Ca": 0.0, "Nb": 0.59}, "threshold_shift_V": -0.307, "largest_force_left_eV_per_angstrom": 0.049, "dopants": {"Ca": {"effective_coordination_number": 4.4, "oxygen_bond_angstrom": 2.267, "share_of_its_oxygens_on_Si": 0.44, "share_of_its_oxygens_on_Hf": 0.89}, "Nb": {"effective_coordination_number": 5.65, "oxygen_bond_angstrom": 1.992, "share_of_its_oxygens_on_Si": 0.36, "share_of_its_oxygens_on_Hf": 0.64}}, "Si_O_Si_bridges": 40, "oxygens_on_one_Si": 16, "O_O_bonds": 0}, "structure_from_the_learned_potentials": {"cell_angstrom": [10.5, 10.5, 28.0], "elements": "O O O O O Si Si O O O O O O O Si O O Si O O O Si Si Si Si O O Si O O O Si O Si O O O O O O O Si O O O Si O Si O O Si Si O O Si O Si O O Si Si O O O Si O Si O O Si O Si O O O O Hf Hf O Hf Hf O O O O O O O O Hf O O Hf Hf O Hf O Hf Hf O O O Hf O Hf Hf O Hf O Hf O O O O Hf O Hf Hf O Hf O Hf O Hf O O O O O O O O O O O O O O O Hf Hf Hf O O Ca O Nb O Ca O Nb O O O O", "tags": "00010000110000011110000101110100111110010010011010111110110100111001111021121221221111122221212221111121122211212212122211121112221211222121211211111111111", "positions_angstrom": [[8.595, 2.858, 5.313], [7.49, 2.323, 7.624], [4.572, 2.184, 7.908], [3.8, 6.009, 13.341], [8.938, 7.068, 8.565], [7.246, 3.088, 6.215], [4.482, 1.883, 6.319], [7.182, 4.684, 6.497], [7.797, 2.887, 11.778], [4.673, 0.181, 9.609], [0.291, 10.341, 7.978], [3.583, 8.041, 5.862], [9.866, 8.601, 6.272], [5.073, 6.066, 6.426], [10.054, 2.414, 5.916], [9.825, 4.413, 11.664], [1.392, 5.249, 12.426], [4.599, 1.793, 9.458], [3.319, 2.316, 10.301], [5.875, 2.416, 5.635], [7.478, 7.368, 6.463], [3.532, 6.531, 6.466], [8.811, 2.454, 8.546], [6.567, 1.164, 14.296], [6.568, 6.095, 7.0], [8.683, 3.777, 9.418], [3.741, 8.64, 10.821], [2.365, 1.294, 11.151], [2.935, 6.519, 7.986], [3.43, 5.143, 10.037], [10.207, 0.818, 5.578], [3.209, 9.513, 6.449], [1.05, 2.039, 11.718], [10.158, 8.577, 11.744], [0.898, 8.728, 12.798], [5.891, 1.31, 12.777], [9.038, 1.166, 9.465], [2.65, 5.409, 5.652], [6.499, 6.269, 8.621], [5.956, 2.288, 10.208], [4.184, 0.282, 6.074], [2.167, 3.931, 6.193], [0.892, 5.533, 9.678], [8.343, 9.506, 8.09], [10.048, 2.59, 7.526], [7.71, 6.732, 9.604], [4.841, 8.329, 16.647], [9.527, 10.202, 8.988], [7.67, 5.594, 10.805], [0.786, 3.398, 5.489], [3.91, 4.454, 13.827], [1.717, 8.562, 14.223], [10.037, 9.414, 10.337], [6.056, 8.726, 12.426], [0.432, 5.63, 11.216], [2.064, 4.099, 7.827], [3.376, 9.67, 9.633], [10.113, 1.157, 16.866], [1.741, 9.798, 5.854], [8.395, 4.138, 10.943], [8.673, 8.107, 7.296], [3.147, 9.31, 8.051], [10.136, 7.018, 11.329], [6.478, 2.431, 15.282], [7.379, 9.104, 11.61], [3.262, 2.797, 5.788], [2.335, 5.307, 8.898], [7.312, 8.105, 10.334], [7.356, 0.163, 11.123], [6.789, 1.65, 11.426], [8.734, 8.876, 12.477], [0.245, 10.005, 6.388], [3.917, 2.796, 22.62], [2.812, 3.274, 17.988], [5.914, 4.452, 17.122], [1.476, 2.795, 22.68], [6.007, 10.006, 16.977], [2.625, 4.544, 22.255], [9.125, 8.044, 20.666], [0.864, 3.403, 13.111], [0.037, 6.294, 21.156], [9.166, 9.8, 22.616], [10.33, 6.325, 19.071], [1.272, 9.736, 15.215], [1.816, 7.149, 15.035], [4.838, 9.832, 18.89], [2.081, 0.061, 10.123], [9.165, 2.799, 22.619], [6.724, 2.797, 22.673], [2.624, 1.044, 22.254], [6.405, 1.047, 20.855], [3.333, 6.246, 17.316], [7.871, 4.546, 22.247], [4.375, 4.605, 18.324], [1.476, 9.793, 22.679], [0.038, 2.796, 21.15], [9.128, 1.053, 20.662], [8.742, 0.848, 18.44], [3.818, 1.323, 18.541], [7.55, 9.54, 18.449], [1.996, 0.858, 17.822], [10.369, 2.775, 14.791], [2.624, 8.043, 22.256], [2.112, 8.518, 17.988], [4.525, 9.858, 12.942], [5.286, 6.297, 21.146], [6.401, 4.547, 20.856], [7.872, 8.046, 22.248], [5.457, 4.038, 13.55], [0.973, 2.699, 17.437], [3.877, 1.047, 20.668], [0.081, 4.468, 17.113], [6.725, 6.297, 22.672], [3.918, 9.799, 22.626], [0.824, 9.776, 17.152], [3.876, 8.05, 20.669], [3.939, 7.948, 18.471], [7.874, 1.047, 22.246], [1.153, 1.046, 20.864], [0.04, 9.794, 21.149], [8.316, 2.858, 17.678], [9.101, 4.661, 18.494], [10.155, 9.913, 18.964], [5.287, 2.796, 21.147], [5.988, 6.373, 15.049], [7.7, 0.655, 16.655], [10.432, 2.716, 19.076], [1.151, 4.547, 20.869], [1.478, 6.294, 22.687], [3.92, 6.297, 22.623], [9.986, 8.213, 16.972], [6.725, 9.797, 22.674], [8.196, 1.15, 14.157], [5.734, 10.328, 14.733], [9.122, 4.552, 20.664], [3.874, 4.55, 20.666], [9.166, 6.296, 22.627], [3.967, 4.721, 15.455], [1.153, 8.041, 20.867], [8.865, 7.912, 18.56], [5.286, 9.797, 21.15], [3.962, 6.821, 15.326], [2.752, 3.36, 13.605], [6.402, 8.047, 20.857], [1.049, 6.502, 17.08], [8.189, 4.21, 15.308], [6.3, 4.567, 15.307], [3.387, 8.661, 13.99], [4.503, 6.551, 11.217], [3.209, 0.664, 12.387], [8.636, 2.333, 15.673], [5.074, 6.35, 19.105], [4.825, 1.011, 16.946], [5.1, 2.81, 19.094], [7.955, 6.212, 18.117]]}, "structure_after_r2SCAN": {"cell_angstrom": [10.5, 10.5, 28.0], "elements": "O O O O O Si Si O O O O O O O Si O O Si O O O Si Si Si Si O O Si O O O Si O Si O O O O O O O Si O O O Si O Si O O Si Si O O Si O Si O O Si Si O O O Si O Si O O Si O Si O O O O Hf Hf O Hf Hf O O O O O O O O Hf O O Hf Hf O Hf O Hf Hf O O O Hf O Hf Hf O Hf O Hf O O O O Hf O Hf Hf O Hf O Hf O Hf O O O O O O O O O O O O O O O Hf Hf Hf O O Ca O Nb O Ca O Nb O O O O", "tags": "00010000110000011110000101110100111110010010011010111110110100111001111021121221221111122221212221111121122211212212122211121112221211222121211211111111111", "positions_angstrom": [[8.595, 2.858, 5.313], [7.49, 2.323, 7.624], [4.572, 2.184, 7.908], [3.549, 6.213, 13.232], [8.938, 7.068, 8.565], [7.246, 3.088, 6.215], [4.482, 1.883, 6.319], [7.182, 4.684, 6.497], [7.759, 2.926, 11.726], [4.608, 0.241, 9.682], [0.291, 10.341, 7.978], [3.583, 8.041, 5.862], [9.866, 8.601, 6.272], [5.073, 6.066, 6.426], [10.054, 2.414, 5.916], [9.79, 4.455, 11.625], [1.306, 5.318, 12.44], [4.55, 1.852, 9.459], [3.248, 2.398, 10.244], [5.875, 2.416, 5.635], [7.478, 7.368, 6.463], [3.532, 6.531, 6.466], [8.811, 2.454, 8.546], [6.342, 1.375, 14.173], [6.568, 6.095, 7.0], [8.679, 3.797, 9.389], [3.646, 8.733, 10.845], [2.249, 1.399, 11.073], [2.935, 6.519, 7.986], [3.422, 5.163, 10.046], [10.207, 0.818, 5.578], [3.209, 9.513, 6.449], [0.938, 2.148, 11.633], [10.062, 8.617, 11.71], [0.826, 8.929, 12.651], [5.727, 1.452, 12.627], [9.035, 1.169, 9.467], [2.65, 5.409, 5.652], [6.499, 6.269, 8.621], [5.932, 2.364, 10.13], [4.184, 0.282, 6.074], [2.167, 3.931, 6.193], [0.891, 5.569, 9.671], [8.343, 9.506, 8.09], [10.048, 2.59, 7.526], [7.696, 6.764, 9.596], [4.554, 8.595, 16.45], [9.527, 10.202, 8.988], [7.66, 5.63, 10.789], [0.786, 3.398, 5.489], [3.745, 4.659, 13.7], [1.581, 8.852, 14.091], [9.994, 9.415, 10.308], [5.96, 8.773, 12.376], [0.39, 5.68, 11.196], [2.064, 4.099, 7.827], [3.299, 9.74, 9.624], [9.724, 1.391, 16.638], [1.741, 9.798, 5.854], [8.368, 4.171, 10.906], [8.673, 8.107, 7.296], [3.147, 9.31, 8.051], [10.079, 7.054, 11.324], [6.214, 2.72, 15.043], [7.293, 9.142, 11.587], [3.262, 2.797, 5.788], [2.335, 5.307, 8.898], [7.262, 8.137, 10.305], [7.281, 0.206, 11.105], [6.738, 1.712, 11.354], [8.645, 8.9, 12.448], [0.245, 10.005, 6.388], [3.508, 3.123, 22.342], [2.478, 3.577, 17.591], [5.793, 4.753, 16.901], [1.066, 3.122, 22.403], [5.643, 10.311, 16.793], [2.216, 4.871, 21.977], [8.716, 8.371, 20.388], [0.789, 3.477, 13.082], [-0.373, 6.621, 20.878], [8.757, 10.126, 22.338], [9.953, 6.672, 18.806], [1.108, 10.068, 15.011], [1.596, 7.438, 14.87], [4.459, 10.148, 18.64], [2.002, 0.155, 10.042], [8.756, 3.126, 22.341], [6.315, 3.123, 22.396], [2.215, 1.371, 21.976], [5.996, 1.374, 20.577], [2.988, 6.55, 17.039], [7.462, 4.873, 21.97], [4.092, 4.889, 17.897], [1.066, 10.12, 22.401], [-0.371, 3.123, 20.872], [8.718, 1.38, 20.385], [8.401, 1.149, 18.24], [3.422, 1.664, 18.251], [7.204, 9.846, 18.242], [1.591, 1.193, 17.593], [10.346, 3.033, 14.853], [2.215, 8.37, 21.978], [1.76, 8.821, 17.754], [4.408, 9.971, 12.754], [4.877, 6.624, 20.868], [5.991, 4.874, 20.579], [7.462, 8.372, 21.97], [5.296, 4.375, 13.307], [0.616, 3.016, 17.067], [3.468, 1.374, 20.391], [-0.249, 4.831, 16.9], [6.315, 6.624, 22.394], [3.508, 10.126, 22.348], [0.488, 10.088, 16.911], [3.467, 8.377, 20.391], [3.58, 8.247, 18.233], [7.465, 1.374, 21.968], [0.744, 1.372, 20.587], [-0.369, 10.121, 20.872], [7.984, 3.179, 17.38], [8.767, 4.988, 18.231], [9.801, 10.208, 18.718], [4.878, 3.123, 20.869], [5.784, 6.681, 14.839], [7.292, 1.01, 16.494], [10.046, 3.033, 18.773], [0.742, 4.874, 20.591], [1.068, 6.621, 22.409], [3.511, 6.624, 22.345], [9.644, 8.556, 16.691], [6.316, 10.124, 22.396], [7.978, 1.343, 14.048], [5.535, 10.525, 14.59], [8.713, 4.879, 20.386], [3.464, 4.877, 20.388], [8.757, 6.622, 22.35], [3.866, 4.937, 15.334], [0.744, 8.368, 20.589], [8.514, 8.228, 18.277], [4.877, 10.124, 20.873], [3.736, 7.09, 15.155], [2.677, 3.464, 13.556], [5.993, 8.374, 20.579], [0.709, 6.836, 16.842], [8.016, 4.446, 14.959], [6.144, 4.891, 15.077], [3.252, 8.892, 13.895], [4.496, 6.612, 11.191], [3.058, 0.777, 12.325], [8.345, 2.598, 15.514], [4.69, 6.619, 18.817], [4.416, 1.289, 16.661], [4.714, 3.138, 18.802], [7.626, 6.54, 17.807]]}, "run_times": ["melt and quench of 2 cells with the learned potential PET-MAD, 64 runs (155 atoms): 2,238 to 5,243 s each on 4 vCPUs (AMD EPYC, Intel Xeon).", "r²SCAN relaxation, 128 runs (155 atoms): 98 to 640 s each on 16 vCPUs (AMD EPYC, Intel Xeon).", "HSE06 single point, 4 runs (155 atoms): 400 to 647 s each on 16 vCPUs (AMD EPYC)."]}